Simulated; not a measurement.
{"formula": "NbPdAl", "space_group": "I4mm", "property": "orbital make-up of the electronic states", "method": {"name": "r²SCAN, with Löwdin's projections of the states", "program": "our DFT code", "known_error": "In our tests on 61 crystals, our DFT code and VASP agreed within 0.05 eV on a centre and 1 point on a share nine times in ten, but another choice of orbitals often changes a share by 10 to 60% of itself, and typically moves a centre by 0.1 eV, or by 0.3 for an early metal's d and 0.7 for a metal's p."}, "notes": ["Our DFT code projects the states on free atoms' orbitals, made orthogonal by Löwdin's method, and our own script averages over energy, so counts and shares are approximate.", "A shell's centre is the mean energy of the middle 80% of its filled states, over all its element's atoms, and its marks are the means around their 10% and 90% points. Its count includes its share of the bonds, so a formally empty shell has one too.", "Energies are from the Fermi level, and states are counted down to −12 eV, or −17 for Nb 4d and Al 3p. A shell may have gaps between its marks, so its centre is a mean and needn't be a level. Weight in a distant band can pull a mark far out, and the centre too.", "Densities of states are of both spins, and are converged to about 5%, except beside narrow peaks and in dips. Those at the Fermi level are averaged over about 0.1 eV, so beside a steep edge they take in its tail.", "The rest of the states lies in shells that aren't named, such as most elements' outer s, or in no orbital, as between the atoms. Most metals' empty p shells aren't projected on, so their neighbours' counts and shares take in part of that weight."], "structure": {"cell": {"a": 2.888, "c": 11.142}, "sites": [["Nb", "2a", 0, 0, 0], ["Pd", "2a", 0, 0, 0.3144], ["Al", "2a", 0, 0, 0.6734]], "relaxed_in": "r²SCAN", "starting_structure": "a calculated one from the Alexandria database"}, "values": {"filled_shells": {"Nb 4d": {"electrons_per_atom": 4.3, "centre_eV": -2.23, "lower_mark_eV": -5.0, "upper_mark_eV": -0.7}, "Pd 4d": {"electrons_per_atom": 9.3, "centre_eV": -4.02, "lower_mark_eV": -5.6, "upper_mark_eV": -2.2}, "Al 3p": {"electrons_per_atom": 2.2, "centre_eV": -3.84, "lower_mark_eV": -7.4, "upper_mark_eV": -1.2}}, "states_at_the_fermi_level_per_eV_per_atom": 0.33, "mean_states_per_eV_per_atom_in_ranges_from_the_fermi_level": {"−1.5 to 0 eV": 0.59, "−0.3 to 0 eV": 0.29, "0 to 0.3 eV": 0.38, "0 to 1.5 eV": 0.47}, "shares_at_the_fermi_level_percent": {"Nb 4d": 49, "Pd 4d": 24, "Al 3p": 13, "the rest": 14}, "states_at_the_fermi_level_per_eV_per_atom_of_its_element": {"Nb 4d": 0.48, "Pd 4d": 0.24, "Al 3p": 0.12}}, "ground_state": {"method": "r²SCAN", "program": "our DFT code", "energy_above_hull_meV_per_atom": 17, "magnetic_order": "none"}, "notes_on_the_results": {"notes": ["Within 1.5 eV of the Fermi level the density of states, per eV and atom and averaged over about 0.1 eV, is highest (1.16) at −1.15 eV. Within 1.5 eV of the Fermi level it is lowest (0.21) at −0.35 eV."]}, "run_times": {"this_property": ["Our DFT code, r²SCAN single point with density of states (3 atoms, 13×13×13 k-mesh, 23×23×23 k-mesh for the density of states): 33 s on 4 vCPUs (AMD EPYC)."]}}